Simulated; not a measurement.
{"formula": "La4InGe", "space_group": "C2/c", "property": "electric field gradients and quadrupole couplings", "method": {"name": "r²SCAN", "program": "dft", "known_error": "These runs use the DFT code's usual PAW data, as the ground state did."}, "notes": ["The gradients are for atoms at rest. Vzz is the tensor's principal value of largest size. A coupling is the size of eQVzz/h, for the isotope's tabulated quadrupole moment Q (Stone, IAEA, INDC(NDS)-0833, 2021). A site's number counts its element's sites in the structure's order.", "Spin–orbit coupling is left out, which can move the gradients at and beside In. In our tests it moved some heavy elements' by next to nothing, and Bi's in Bi₂Se₃ by over half.", "The gradients are those of the magnetic state, whose order, uneven filling of the orbitals or slight distortion can give a site a gradient or an asymmetry that the structure's symmetry forbids. Where it makes a site's atoms differ, the largest is given. An NQR line leaves out the hyperfine field of that order, which would split it.", "The remaining notes are on the crystal's structure and ground state.", "r²SCAN can give a metal moments that are too large, or that the real one lacks, and can choose the wrong order."], "caution": "Some of these results are doubtful; see the notes after them.", "structure": {"cell": {"a": 9.128, "b": 13.91, "c": 6.552, "beta": 109.2}, "sites": [["La", "8f", 0.1094, 0.1826, 0.0605], ["La", "8f", 0.2069, 0.4193, 0.3829], ["In", "4e", 0, 0.6197, 0.25], ["Ge", "4e", 0, 0.9972, 0.25]], "relaxed_in": "r²SCAN", "starting_structure": "a calculated one from the Alexandria database"}, "values": {"sites": {"La1": {"Vzz_1e21_V_per_m2": -9.6, "asymmetry": 0.75, "isotope": "139La", "quadrupole_coupling_size_MHz": 47.8, "highest_NQR_line_MHz": 9.64}, "La2": {"Vzz_1e21_V_per_m2": -7.27, "asymmetry": 0.73, "isotope": "139La", "quadrupole_coupling_size_MHz": 36.2, "highest_NQR_line_MHz": 7.32}, "In": {"Vzz_1e21_V_per_m2": -6.24, "asymmetry": 0.47, "Vzz_axis": "at 58° to its shortest bond (to La)", "isotope": "115In", "quadrupole_coupling_size_MHz": 116, "highest_NQR_line_MHz": 19.0}, "Ge": {"Vzz_1e21_V_per_m2": 12.6, "asymmetry": 0.11, "isotope": "73Ge", "quadrupole_coupling_size_MHz": 59.9, "highest_NQR_line_MHz": 9.97}}}, "ground_state": {"method": "r²SCAN", "program": "dft", "energy_above_hull_meV_per_atom": 79, "magnetic_order": "antiferromagnetic", "kind_of_order_is_decided_in_this_method": false}, "notes_on_the_results": {"notes": ["By Löwdin's projections in the DFT code, In's p orbital along the axis of Vzz holds 0.86 electrons, and the two across it 0.80 each on average. These counts move charge from anions to cations, so they compare only between sites with like neighbours, and to about 0.03 electron. In our tests an imbalance of under 0.2 electron followed the gradient poorly.", "At La1, La2 and Ge, a coarser mesh of k-points may change the gradient by up to a quarter, or by 0.04 × 10²¹ V/m² where it is small.", "The remaining notes are on the crystal's structure and ground state.", "The magnetic order is undecided, since the lowest states are too close to rank with confidence."]}, "run_times": {"this_property": ["r²SCAN single point with electric field gradients (24 atoms, 252 k-points, spin-polarised): 8.7 min on 16 vCPUs (Intel Xeon).", "r²SCAN single point with electric field gradients on a coarser k-mesh as a check (24 atoms, 126 k-points, spin-polarised): 6.6 min on 16 vCPUs (Intel Xeon).", "r²SCAN single point, 2 runs (24 atoms, 120 k-points, spin-polarised): 4.6 to 7.7 min each on 16 vCPUs (Intel Xeon).", "Together these used 7.4 vCPU-hours."]}}